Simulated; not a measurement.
{"material": "amorphous Hf₄₀Ta₃₅La₂₅ oxide", "nominal_atomic_percent": {"Hf": 13.11, "La": 8.2, "O": 67.21, "Ta": 11.48}, "how_its_cells_were_made": "The learned potential PET-MAD-S 1.6 cooled 6 melts of about 101 atoms (starting temperature 4400 to 4500 K) at 96 to 99 K/ps, with its pressure corrected to DFT's, to 45% of their starting temperature, and then to 300 K in a few ps. VASP, in r²SCAN+rVV10 without spin, then relaxed each glass's atoms and volume at 0 K. Springs kept the hot anions from pairing. So fast a quench leaves more disorder than a real glass has, and the composition may really crystallise or unmix.", "cell": "Number 4 of 6. One cell's values scatter about the glass's.", "atoms_in_the_cell": {"Hf": 14, "La": 8, "O": 70, "Ta": 12}, "structure": {"method": "A learned potential's quench, last relaxed in r²SCAN+rVV10 by our DFT code.", "cubic_cell_side_angstrom": 11.182, "positions_angstrom": {"Hf": [[2.24, 5.34, 5.78], [6.95, 11.01, 7.94], [7.88, 7.33, 6.86], [3.89, 11.0, 2.66], [7.19, 10.25, 4.63], [10.3, 10.04, 5.84], [2.98, 2.77, 8.04], [7.14, 7.22, 10.58], [6.59, 1.62, 2.7], [4.62, 8.34, 6.88], [4.86, 5.46, 8.51], [8.91, 9.31, 2.13], [7.87, 3.7, 0.45], [4.39, 2.07, 10.97]], "La": [[0.63, 3.27, 10.93], [8.27, 3.44, 7.91], [5.5, 7.22, 3.31], [2.63, 3.46, 2.9], [10.15, 2.0, 3.12], [9.93, 9.06, 9.23], [10.85, 6.75, 4.22], [1.43, 9.2, 1.15]], "O": [[2.52, 0.83, 7.2], [6.33, 5.1, 4.4], [9.63, 8.42, 6.92], [9.33, 9.48, 4.18], [6.85, 1.65, 7.82], [1.33, 5.3, 9.44], [3.19, 3.65, 0.58], [0.06, 11.02, 7.64], [5.23, 0.4, 10.13], [3.95, 5.53, 2.27], [7.4, 1.33, 0.91], [4.11, 9.01, 3.29], [0.96, 2.25, 8.41], [3.82, 4.32, 4.83], [9.63, 2.67, 0.85], [5.77, 11.12, 6.06], [4.6, 1.65, 1.88], [1.6, 3.15, 6.03], [5.8, 3.57, 0.54], [0.81, 7.27, 0.04], [10.53, 8.07, 2.04], [6.05, 6.43, 1.12], [11.17, 0.61, 5.07], [3.57, 10.59, 0.73], [0.77, 7.66, 8.51], [1.72, 7.63, 3.11], [5.88, 6.8, 7.34], [5.27, 9.68, 8.27], [10.8, 1.16, 10.21], [8.14, 2.58, 10.02], [0.62, 10.1, 10.29], [3.42, 9.81, 5.89], [8.49, 5.54, 0.13], [7.13, 8.95, 2.93], [9.99, 6.76, 9.87], [0.46, 5.82, 6.59], [3.05, 8.4, 10.77], [3.26, 4.68, 7.46], [0.69, 8.82, 5.3], [8.97, 5.78, 7.57], [9.59, 10.91, 1.15], [3.55, 7.27, 8.25], [8.15, 0.58, 3.53], [9.69, 4.12, 4.29], [8.45, 6.48, 5.05], [8.94, 6.19, 2.5], [2.0, 10.34, 3.23], [1.34, 5.13, 4.07], [8.36, 10.99, 9.54], [4.41, 2.32, 6.62], [2.84, 10.3, 9.03], [3.73, 5.89, 10.32], [6.32, 5.48, 9.85], [0.92, 2.28, 2.06], [8.32, 10.64, 6.43], [3.41, 1.12, 4.29], [6.12, 4.34, 7.16], [5.74, 8.66, 10.72], [2.58, 1.59, 10.03], [3.31, 7.21, 5.42], [7.75, 8.06, 8.81], [11.06, 5.09, 1.19], [5.72, 11.1, 3.44], [10.33, 4.12, 9.04], [6.31, 2.43, 4.6], [6.4, 8.53, 5.63], [4.47, 3.32, 9.31], [7.68, 3.51, 2.54], [9.94, 2.53, 6.55], [8.63, 8.23, 0.39]], "Ta": [[10.16, 6.57, 0.69], [8.22, 5.04, 3.75], [1.33, 0.24, 9.14], [10.78, 5.78, 8.36], [4.38, 9.85, 10.18], [3.97, 0.52, 5.94], [0.39, 1.81, 6.55], [9.03, 1.0, 10.91], [5.43, 3.73, 5.53], [4.65, 5.16, 0.61], [2.09, 7.08, 9.69], [2.38, 8.78, 4.37]]}}, "density": {"method": "The volume that VASP's r²SCAN+rVV10 gave after the learned potential's quench.", "known_error": "It was 4% from the measured density (root mean square) in 45 oxide glasses and dense films.", "g_per_cm3": 8.2}, "thermal_conductivity": {"method": "Calculated by the harmonic theory of Allen and Feldman, in r²SCAN+rVV10 without spin, by our plane-wave PAW DFT code. That relaxed the cell's atoms again at its volume, to 0.003 eV/Å, and found its force constants by perturbation theory, at 500 eV and Γ. They were interpolated to 4×4×4 wavevectors, with the long-ranged forces of the Born charges. A mode's diffusivity sums its couplings to the others by the heat flux, and we gave that sum's delta function a Gaussian's standard deviation of 0.99 meV, which is four spacings of the lower half of the modes. The modes have Bose–Einstein statistics, and the structure is frozen at every temperature. Anharmonicity, the long free paths of sound waves, any electrons' heat and a film's interfaces are left out.", "known_error": "It usually reads low, and it failed its check on films. For about 55 bulk oxide glasses at room temperature, it gave a median 0.8 of the measured value, and 0.65 to 1.1 for eight in ten. About a quarter of those were measured as diffusivities, which we multiplied by our own heat capacities. For 19 oxide and nitride films the median was 0.8 too, but that range was 0.5 to 1.6, and it predicted the changes between one laboratory's films no better than assuming none. In–Zn and In–Ga–Zn oxides read 0.45 to 0.75, and no oxide of Hf or Zr could be checked. Other temperatures are nearly unchecked, and the cold values can be much lower still, as Si₃N₄'s was at 100 K.", "at_300_k_w_per_m_k": 0.814, "along_x_y_and_z_at_300_k_w_per_m_k": [0.855, 0.78, 0.806], "by_temperature_w_per_m_k": {"100 K": 0.43, "150 K": 0.576, "200 K": 0.682, "250 K": 0.759, "300 K": 0.814, "400 K": 0.883, "500 K": 0.921, "600 K": 0.944}}, "dielectric_response": {"method": "Perturbation theory in r²SCAN+rVV10 by our DFT code, on a shifted 2×2×2 mesh, with the ions' part from the harmonic modes at Γ. One soft mode can dominate that part in a cell.", "known_error": "These weren't themselves checked against measurements. In 356 oxide cells both constants were a median 2% above those of a method in VASP, whose static constant erred by about 25% against measured oxides. That one was 1.6 to 1.8 times too high for five of nine films with much La or Zr, and only 0.4 to 0.6 of the four highest measured constants, those of Nb₂O₅, SrTa₂O₆, LaLuO₃ and a bismuth borate.", "electronic_dielectric_constant": 4.36, "static_dielectric_constant": 23.1, "mean_born_charges_e": {"Hf": 5.18, "La": 4.32, "O": -2.52, "Ta": 5.75}}, "run_times": ["r²SCAN+rVV10 relaxation, perturbation theory with a field and Allen–Feldman sums in our DFT code (104 atoms): 758 s on 16 vCPUs (AMD EPYC)."]}